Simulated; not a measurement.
{"formula": "Sr2CaBN3", "space_group": "P4/mmm", "property": "effective masses", "method": {"name": "r²SCAN without spin–orbit coupling or phonons, as the bare bands' conductivity masses, averaged over each edge's carriers at 300 K", "program": "The DFT code and BoltzTraP2 26.3.1", "known_error": "In our tests against HSE06 with spin–orbit coupling, r²SCAN's mean masses were 8% off for the electrons of 12 semiconductors and 13% off for the holes of nine, which were mostly too light."}, "notes": ["A carrier's mass is the harmonic mean over directions.", "The distance to the next band is the least at one k-point, among the states within 0.1 eV of the edge.", "Values are capped at 50 mₑ. A heavier mass is only rough, and the interpolation's noise can make it far too light.", "The remaining notes are on the crystal's structure and ground state.", "The gap in r²SCAN is typically 20 to 30% too narrow, by our tests."], "values": {"electron_mass_mₑ": 0.34, "electron_masses_by_direction_mₑ": {"in the ab plane": 0.48, "along c": 0.22}, "electron_density_of_states_mass_mₑ": 0.36, "effective_density_of_conduction_states_at_300_K_per_cm3": 5.4e+18, "conduction_bottom_at": "Γ", "distance_to_the_next_conduction_band_eV": 0.42, "hole_mass_mₑ": 0.86, "hole_masses_by_direction_mₑ": {"in the ab plane": 0.58, "along c": "over 50"}, "hole_density_of_states_mass_mₑ": 2.9, "effective_density_of_valence_states_at_300_K_per_cm3": 1.3e+20, "valence_top_at": "Z", "distance_to_the_next_valence_band_eV": 0.0}, "structure": {"cell": {"a": 3.716, "c": 8.379}, "sites": [["Sr", "2g", 0, 0, 0.2849], ["Ca", "1c", 0.5, 0.5, 0], ["B", "1d", 0.5, 0.5, 0.5], ["N", "1a", 0, 0, 0], ["N", "2h", 0.5, 0.5, 0.3392]], "relaxed_in": "r²SCAN", "starting_structure": "a calculated one, made by putting other elements into a structure from the Materials Project or the Crystallography Open Database and relaxing it with the learned potential PET-OMat"}, "ground_state": {"method": "r²SCAN", "program": "dft", "energy_above_hull_meV_per_atom": 18, "magnetic_order": "none"}, "notes_on_the_results": {"notes": ["Holes, whose edge lies at Z: 0.58 mₑ in the ab plane and 150 along c, with a harmonic mean of 0.86. Their density-of-states mass, with all bands and valleys, is 2.93 mₑ. Two bands meet at the edge."]}, "run_times": {"this_property": ["r²SCAN single point with band energies, 5 runs (7 atoms, 72 k-points): from 6 s (bands at 1 k-point) to 22 s (bands at 230 k-points) on 4 vCPUs (AMD EPYC), summing to 68 s.", "r²SCAN single point with band energies, 2 runs (7 atoms, 72 k-points, bands at 320 k-points): 5 to 10 s each on 16 vCPUs (AMD EPYC).", "BoltzTraP2, band interpolation and Boltzmann transport (7 atoms, 4 bands, 475 irreducible k-points): 16 s on 4 vCPUs (Intel Xeon).", "Together these used 9.6 vCPU-minutes."]}}